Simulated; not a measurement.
{"formula": "Sn3N4", "space_group": "Fd-3m", "property": "point defect", "of": {"defect": "Si on N's site"}, "method": {"name": "HSE06 supercell at one k-point, with the atoms held where r²SCAN left them after a search in PBEsol, and corrected for its size", "program": "VASP 6.6.1, with our DFT code for the band gap and the permittivities, and pydefect 0.10.1 for the correction"}, "notes": ["A shallow level's depth isn't the hybrid's own, since the model takes its mass and permittivity from the study in r²SCAN."], "caution": "Some of these results are doubtful; see the notes after them.", "structure": {"origin_choice": 2, "cell": {"a": 9.037}, "sites": [["Sn", "8a", 0.125, 0.125, 0.125], ["Sn", "16d", 0.5, 0.5, 0.5], ["N", "32e", 0.259, 0.259, 0.259]], "relaxed_in": "r²SCAN", "starting_structure": "a calculated one from the Materials Project"}, "values": {"host_band_gap_eV": 1.64, "stable_charges": [3, 2, 1, 0], "further_charges_may_be_stable": true, "transition_levels": [{"charges": "+3/+2", "above_valence_band_eV": 1.57, "below_conduction_band_eV": 0.07, "kind": "shallow donor"}, {"charges": "+2/+1", "above_valence_band_eV": 1.6, "below_conduction_band_eV": 0.03, "kind": "shallow donor"}, {"charges": "+1/0", "above_valence_band_eV": 1.64, "below_conduction_band_eV": 0.0, "kind": "shallow donor"}]}, "ground_state": {"method": "r²SCAN", "program": "our DFT code", "energy_above_hull_meV_per_atom": 89, "magnetic_order": "none"}, "notes_on_the_results": {"notes": ["Charges from +3 to −1 were calculated, in a supercell of 84 atoms whose images lie 11.1 Å apart. There, at one mean-value k-point, away from Γ, VASP relaxed 18 defect structures with PBEsol, and then, with r²SCAN, the best at each charge that the defect held. A relaxation stops, often at its first step in the second functional, once it is predicted to gain under 4 meV more in the first or 8 meV in the second, and that gain is counted. One that runs out of steps may have up to 50 meV left. The size correction (after Kumagai and Oba) uses a static permittivity of 15.4.", "VASP then ran HSE06 on two of the defect's structures and on the perfect cell, with the atoms held. Those are the states that were stable in r²SCAN or might become so, and the hybrid hasn't tested any other charge. The valence-band top is the perfect cell's highest level, moved by r²SCAN's step from its k-point to the true top, and the gap of 1.6 eV is HSE06's by our DFT code. These values leave out spin–orbit coupling, which hardly changes the ground state's gap.", "As the Fermi level rises through the gap, the defect's charge goes from +3 to +2, then +1, then 0. (+3/+2) is shallow: no deeper state of its electron was found, and a hydrogen-like model with a calculated band mass of 0.13 free-electron masses binds it by roughly 0.067 eV. (+2/+1) is shallow: no deeper state of its electron was found, and a hydrogen-like model with a calculated band mass of 0.13 free-electron masses binds it by roughly 0.03 eV. (+1/0) is shallow: no deeper state of its electron was found, and a hydrogen-like model with a calculated band mass of 0.13 free-electron masses binds it by under 0.01 eV. No negative state was found to be stable in the gap.", "Counting from the valence-band top, the study from r²SCAN's energies, in the same gap, has (+3/+2) shallow, about 0.067 eV from the conduction-band bottom by a hydrogen-like model; (+2/+1) shallow, about 0.03 eV from the conduction-band bottom by a hydrogen-like model; (+1/0) shallow, under 0.01 eV from the conduction-band bottom by a hydrogen-like model.", "At a charge of +3, it has 2 N at 1.81 Å, where N had 4 Sn at 2.10 to 2.18 Å (of which 4 Sn are now 2.45 to 3.71 Å away), and lies 1.4 Å off the site.", "In HSE06 some of the charge is in a band at a charge of +2, so that state is left out.", "These further numbers aren't settled. A state at a charge of +2 isn't counted, since some of the charge is in a band. If it is counted, then by HSE06's own states, at +3 and +2, (+3/+2) lies 0.69 eV inside the conduction band. The energy of so spread an electron depends on the cell. At its one k-point, the perfect crystal's lowest empty level lies 1.26 eV above the conduction-band bottom, and the electron gains up to 0.12 eV by exchange with itself.", "No charge more positive than +3 was calculated, though it may reach one, so a level may be missing. Only the nearest neighbours are listed, so longer bonds may be left out.", "The remaining notes are on the crystal's structure and ground state.", "At its size, the gap in r²SCAN is typically 20 to 40% too narrow, by our tests, and can be under half the real one."], "on_the_method": {"known_error": "Only two deep acceptors' levels were checked, which were 0.06 and 0.13 eV deeper than measured."}}, "run_times": {"this_property": ["Our DFT code, HSE06 single point with band energies (14 atoms, 5×5×5 k-mesh, bands at 1 k-point): 50 s on 16 vCPUs (AMD EPYC).", "Our DFT code, r²SCAN single point with band energies (14 atoms, 5×5×5 k-mesh, bands at 4 k-points): 6 s on 4 vCPUs (AMD EPYC).", "Our DFT code, r²SCAN DFPT Γ-point phonons, permittivity and Born charges with their ground state (14 atoms, 5×5×5 k-mesh, 7×7×7 k-mesh for the density and further k-points of its own for the field's response): 85 s on 4 vCPUs (AMD EPYC 9R45).", "pydefect, finite-size charge corrections, 26 runs: 2 to 4 s each on 4 vCPUs, summing to 61 s.", "Its runs, timed or not, include those on the perfect crystal, and the semilocal search for the defect's structures."]}}